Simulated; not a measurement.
{"formula": "V4FeRh4", "space_group": "I4/mmm", "property": "magnetic ground state among collinear orders", "method": {"name": "r²SCAN", "program": "dft", "known_error": "On metals of V to Ni other than oxides and halides in our tests, it told rightly whether a magnet has a net moment or is an antiferromagnet in 82 of 96, made strong magnets' net moments 14% too large on average, and gave moments to 13 of 22 that have no magnetic order. Its competing phases and elements may have used any of our builds. Put on one zero, their energies agreed within 0.13 meV per atom in nine of ten, but about one magnetic run in fifty ended in another state."}, "notes": ["The moments are spins alone, and a site's is that within a sphere whose radius is about 0.4 of its atom's shortest bond.", "The polarisation is averaged over about 0.1 eV.", "Moments that are too large can reverse the polarisation's sign, as they do in iron.", "r²SCAN puts the magnetic metals Cr, Fe and Co too low in energy beside many of their compounds, so one that has been made can seem unstable, most of all where that element is among its competing phases.", "In our tests r²SCAN made most magnetic metals' net moments too large, a few by over half. A weak moment can be several times too large, and even a large one may not be real."], "caution": "Some of these results are doubtful; see the notes after them.", "values": {"magnetic_order": "ferrimagnetic", "kind_of_order_is_decided_in_this_method": true, "net_moment_μB_per_formula_unit": 0.76, "magnetisation_T": 0.074, "site_moments_μB": {"V": 0.79, "Fe": -2.58, "Rh": -0.07}, "spin_polarisation_at_fermi_level_percent": 60, "list_of_orders": [{"order": "parallel spins on Fe with V opposed", "energy_meV_per_magnetic_atom": 0}, {"order": "spins opposed in all of the Fe–V pairs at 2.59 Å, 1/4 of the V–V pairs at 2.74 Å and half at 2.84 Å", "energy_meV_per_magnetic_atom": 5.9}, {"order": "spins opposed in all of the Fe–V pairs at 2.59 Å, half of the V–V pairs at 2.74 Å and all at 2.84 Å (1.0 μB on V)", "energy_meV_per_magnetic_atom": 7.2}]}, "structure": {"cell": {"a": 8.032, "c": 3.732}, "sites": [["V", "8i", 0.323, 0, 0], ["Fe", "2a", 0, 0, 0], ["Rh", "8h", 0.3344, 0.3344, 0]], "relaxed_in": "r²SCAN", "starting_structure": "a calculated one from the Alexandria database"}, "ground_state": {"method": "r²SCAN", "program": "dft", "energy_above_hull_meV_per_atom": 114}, "notes_on_the_results": {"notes": ["By their coarse meshes of k-points, the list's energies can be several meV off.", "Spins are opposed in all of the Fe–V pairs at 2.59 Å and in none of the V–V pairs at 2.74 Å.", "This is the lowest state found from nine collinear starts. The list's distances and energies, per V or Fe atom, are from rougher runs with fewer k-points, on the structure relaxed from parallel spins. With the two compared states relaxed and with the full k-points, the best other state whose large spins aren't parallel (spins opposed in all of the Fe–V pairs at 2.59 Å, half of V–V at 2.74 Å and all at 2.84 Å) lies 4.4 meV per V or Fe atom higher. The list leaves out further states, from +30 up."]}}